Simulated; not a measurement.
{"formula": "ZnIn2Te3Se", "space_group": "P1", "property": "point defect", "of": {"defect": "In on Zn's site"}, "method": {"name": "r²SCAN+rVV10 supercell at one k-point, searched from several starting structures in PBEsol, corrected for its size, and set against HSE06's band edges", "program": "VASP 6.6.1, with our DFT code for the band edges and the permittivity, and pydefect 0.10.1 for the correction"}, "notes": ["Charges from +1 to −1 were calculated, in a supercell of 49 atoms whose images lie 11.3 Å apart. There, at one mean-value k-point, away from Γ, VASP relaxed twelve defect structures with PBEsol, and then, with r²SCAN+rVV10, the best at each charge that the defect held. A relaxation stops, often at its first step in the second functional, once it is predicted to gain under 4 meV more in the first or 8 meV in the second, and that gain is counted. One that runs out of steps may have up to 50 meV left. The size correction (after Kumagai and Oba) uses a static permittivity of 11.1 to 11.8 by axis.", "Only the nearest neighbours are listed, so longer bonds may be left out.", "The remaining notes are on the crystal's structure and ground state.", "The gap in r²SCAN+rVV10 is typically 20 to 30% too narrow, by our tests.", "With spin–orbit coupling a gap in r²SCAN+rVV10 is usually too narrow, so it needn't be nearer the real one than the gap without."], "structure": {"cell": {"a": 6.047, "b": 6.06, "c": 7.409, "alpha": 65.96, "beta": 65.98, "gamma": 89.43}, "sites": [["Zn", "1a", 0, 0, 0], ["In", "1a", 0.2355, 0.7572, 0.4841], ["In", "1a", 0.4818, 0.5195, 0.9975], ["Te", "1a", 0.393, 0.3567, 0.7263], ["Te", "1a", 0.6425, 0.1416, 0.2621], ["Te", "1a", 0.8585, 0.9348, 0.7283], ["Se", "1a", 0.0877, 0.6283, 0.247]], "relaxed_in": "r²SCAN+rVV10", "starting_structure": "a calculated one from the Open Quantum Materials Database"}, "values": {"host_band_gap_eV": 1.64, "stable_charges": [1, 0], "transition_levels": [{"charges": "+1/0", "above_valence_band_eV": 1.63, "below_conduction_band_eV": 0.02, "kind": "shallow donor"}], "formation_energy_with_fermi_level_at_valence_band_top_eV": {"+1": -0.83, "0": 0.8, "-1": 2.65}, "formation_energy_with_fermi_level_in_mid_gap_eV": -0.01, "growth_for_these_energies": {"favours_the_defect": "most", "chemical_potentials_from_elements_at_0_K_eV": {"In": -0.52, "Zn": -0.84}, "in_equilibrium_with": ["the phases into which the crystal would decompose, in its place", "solid ZnIn₂Te₄ from the Materials Project", "solid InTe (structure by analogy)", "solid In₇Te₁₀ from the Materials Project"]}, "opposite_growth": {"chemical_potentials_from_elements_at_0_K_eV": {"In": -1.05, "Zn": -1.19}, "in_equilibrium_with": ["the phases into which the crystal would decompose, in its place", "solid ZnIn₂Se₄ from the Materials Project", "solid ZnIn₂Te₄ from the Materials Project", "solid In₂Te₅ from the Materials Project", "solid ZnSe from the Materials Project"], "adds_to_formation_energy_eV": 0.18}}, "ground_state": {"method": "r²SCAN+rVV10", "program": "our DFT code", "energy_above_hull_meV_per_atom": 9, "magnetic_order": "none"}, "notes_on_the_results": {"notes": ["Aligned by the mean electrostatic potential, HSE06's valence-band top lies 0.21 eV below r²SCAN+rVV10's, and its conduction-band bottom 0.18 eV above r²SCAN+rVV10's, whose gap is 1.25 eV with the supercell's settings. These values leave out spin–orbit coupling, which narrows the ground state's gap by 0.21 eV. Unless it is said below, a deep level stays put while those edges move, so its depth changes by that edge's shift.", "The level (+1/0) is shallow: no deeper state of its electron was found by a search that began in PBEsol, and a hydrogen-like model with a calculated band mass of 0.15 free-electron masses binds it by roughly 0.016 eV. No negative state was found to be stable in the gap (though the crossing (+1/−1) lies only 0.10 eV inside the conduction band).", "At a charge of +1, it has 1 Se at 2.62 Å and 3 Te at 2.79 Å, where Zn had 1 Se at 2.47 Å and 3 Te at 2.65 Å.", "At a charge of −1 it or the atoms near it can rearrange, but the best such structure that was found misses being stable by 0.21 eV where it comes nearest: it has 1 Se at 2.88 Å and 3 Te at 3.04 to 3.10 Å, where Zn had 1 Se at 2.47 Å and 3 Te at 2.65 Å, and lies 0.5 Å off the site, and one Te atom has moved 0.7 Å away from the defect's site.", "These energies put the crystal 9 meV per atom above its competing phases of other formulas, which is within the functional's error, so it is taken as level with them, which narrows the chemical potentials' range or fixes them.", "With the Fermi level less than 0.83 eV above the valence-band top its energy is below zero, so it would form until it had pushed the Fermi level back."], "on_the_method": {"known_error": "This sort of defect wasn't checked systematically, but donors' levels deeper than 0.1 eV were 0.4 eV from measured ones on average, and anion vacancies' 0.6 eV; formation energies were 0.5 eV off for Schottky and Frenkel pairs, nearly all in halides, and a like calculation of neutral oxygen vacancies was 0.8 eV off."}}, "run_times": {"this_property": ["Our DFT code, r²SCAN single point, 2 runs (7 atoms): 15 s (48 k-points) and 35 s (180 k-points) on 4 vCPUs (AMD EPYC).", "Our DFT code, r²SCAN single point with band energies (7 atoms, 48 k-points, bands at 196 k-points): 14 s on 16 vCPUs (AMD EPYC).", "Our DFT code, r²SCAN single point with band energies (7 atoms, 48 k-points, bands at 22 k-points): 16 s on 4 vCPUs (AMD EPYC).", "Our DFT code, HSE06 single point with band energies (7 atoms, 100 k-points, bands at 3 k-points): 2.4 min on 32 vCPUs (Intel Xeon).", "Our DFT code, r²SCAN single point with band energies (7 atoms, 100 k-points, bands at 4 k-points): 20 s on 4 vCPUs (Intel Xeon).", "Our DFT code, r²SCAN DFPT Γ-point phonons, permittivity and Born charges with their ground state (7 atoms, 120 k-points, 448-point k-mesh for the density and further k-points of its own for the field's response): 4.7 min on 16 vCPUs (Intel Xeon).", "pydefect, finite-size charge corrections, 19 runs: 2 to 3 s each on 4 vCPUs, summing to 39 s.", "Its runs, timed or not, include those on the perfect crystal, and any on an element, but not those behind its hull of competing phases."]}}